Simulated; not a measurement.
{"formula": "Cs2CdNp2S6", "space_group": "C2/m", "property": "Bader charges", "method": {"name": "r²SCAN+rVV10, with Bader's analysis of the density", "program": "our DFT code", "known_error": "In our tests on over 100 crystals, our DFT code's and VASP's mean charges of an element differed by 0.01 e in the median, and by about 0.3 e at most, in perchlorates, where our DFT code's match a calculation with all the electrons."}, "notes": ["A Bader charge is not an oxidation state: in a salt it's usually smaller, and in an alloy it also counts how the atoms share the space.", "Our own script averages the atoms' charges, and gives any maximum of the density on a bond between two like atoms of a non-metal or metalloid to those atoms.", "The values leave out spin–orbit coupling.", "The remaining notes are on the crystal's structure and ground state.", "A partly filled 5f shell has several states in r²SCAN, and a calculation can end in one that is up to 0.1 eV per atom above the lowest, with another gap and another ranking of the magnetic orders.", "The ground state's moments on neptunium are the spins alone, without the orbital moments that spin–orbit coupling brings. The real moments on neptunium, and their order, may be quite different, or they may vanish.", "r²SCAN puts the filled 5f levels of neptunium too high and the empty ones too low, so the real gap may be much wider than r²SCAN's.", "With spin–orbit coupling a gap in r²SCAN+rVV10 is usually too narrow, so it needn't be nearer the real one than the gap without.", "r²SCAN+rVV10 can choose the wrong magnetic order, or give one to a crystal that really has none."], "values": {"mean_charges_e": {"Cs": 0.82, "Cd": 1.02, "Np": 2.06, "S": -1.13}, "mean_basin_volumes_Å3": {"Cs": 37.1, "Cd": 17.7, "Np": 19.0, "S": 31.8}}, "structure": {"cell": {"a": 6.888, "b": 11.976, "c": 8.475, "beta": 104.9}, "sites": [["Cs", "4g", 0, 0.1621, 0], ["Cd", "2c", 0, 0, 0.5], ["Np", "4h", 0, 0.3339, 0.5], ["S", "4i", 0.2824, 0, 0.321], ["S", "8j", 0.2284, 0.1721, 0.68]], "relaxed_in": "r²SCAN+rVV10", "starting_structure": "a calculated one from the Alexandria database"}, "ground_state": {"method": "r²SCAN+rVV10", "program": "our DFT code", "energy_above_hull_meV_per_atom": 0, "magnetic_order": "antiferromagnetic"}, "notes_on_the_results": {"notes": ["The basins leave out 5% of the cell, where the density is under 0.001 electrons per bohr³."]}, "run_times": {"this_property": ["Our DFT code, r²SCAN+rVV10 single point with Bader charges (22 atoms, 72 k-points, spin-polarised): 4.8 min on 16 vCPUs (Intel Xeon)."]}}